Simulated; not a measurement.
{"formula": "Cu2TiSe3", "space_group": "C2/m", "property": "large polarons", "method": {"name": "r²SCAN, by Fröhlich's model and Feynman's solution of it, from the band masses, the Born charges and the vibrations at Γ", "program": "dft", "known_error": "In our tests on six simple semiconductors and halides, the electrons' coupling lay within 20% of the value that follows from measurements in five (listed by Devreese, arXiv:cond-mat/0004497) and was half of it in CuCl (whose measured phonon we took from memory), and holes, edges of d or f bands and compounds of Pb, Bi or Po weren't tested."}, "notes": ["Spin–orbit coupling is left out. Where an edge is made of the levels of Se, other than s levels, it can change that carrier's mass severalfold, and the other values change with the mass.", "Masses are in electron masses, at the polar phonons' energy from each band edge, and α is the Fröhlich coupling. The model leaves out short-range forces, which can trap a carrier whatever its α.", "Here k is in the reciprocal vectors of the cell that is given.", "The remaining notes are on the crystal's structure and ground state.", "r²SCAN puts Cu's and Ag's filled d levels too high, so such a compound's gap is typically 0.6 to 1.1 eV too narrow, and can close."], "caution": "Some of these results are doubtful; see the notes after them.", "values": {"electron_frohlich_coupling": 0.48, "electron_polaron_binding_meV": 12, "electron_polaron_mass_m_e": 1.5, "hole_frohlich_coupling": null, "hole_polaron_binding_meV": null, "hole_polaron_mass_m_e": null, "mean_longitudinal_polar_phonon_meV": 25}, "structure": {"cell": {"a": 18.724, "b": 3.758, "c": 6.691, "beta": 95.09}, "sites": [["Cu", "4i", 0.0418, 0, 0.1635], ["Cu", "4i", 0.2898, 0, 0.5626], ["Ti", "4i", 0.3532, 0, 0.9427], ["Se", "4i", 0.0901, 0, 0.8431], ["Se", "4i", 0.2448, 0, 0.2107], ["Se", "4i", 0.4172, 0, 0.6409]], "relaxed_in": "r²SCAN", "starting_structure": "a calculated one, made by putting other elements into a structure from the Materials Project or the Crystallography Open Database and relaxing it with the learned potential PET-OMat"}, "ground_state": {"method": "r²SCAN", "program": "dft", "energy_above_hull_meV_per_atom": 0, "magnetic_order": "none"}, "notes_on_the_results": {"notes": ["ε∞ is 15.12 and ε₀ is 22.4, and 1/ε∞ − 1/ε₀, as a mean over directions, is 0.0188. The longitudinal polar modes that screen most lie between 16 and 35 meV.", "Electrons, at a point near k = (0.33, 0, 0.33): the conductivity mass is 1.4, and α uses ⟨√m⟩² = 1.3. Summed over the polar modes, α is 0.48, and with a mean phonon of 25 meV the length √(ħ/2mω) is 10.6 Å. The polaron is bound by 12.2 meV, and its mass is 1.5. With the band's anisotropy, the coupling adds to the polaron's mass, to first order, as α = 0.69 would in a round band. By direction and band, the masses run from about 0.54 to 6.4 or more, so one mass stands for them only roughly.", "Holes, at Γ: the conductivity mass is 0.57, and α uses ⟨√m⟩² = 0.72. Summed over the polar modes, α is 0.35, and with a mean phonon of 25 meV the length √(ħ/2mω) is 14.5 Å. The polaron is bound by 8.8 meV, and its mass is 0.62. With the band's anisotropy, the coupling adds to the polaron's mass, to first order, as α = 0.51 would in a round band. By direction and band, the masses run from about 0.27 to 1.6 or more, so one mass stands for them only roughly. None of these numbers for the holes counts as a value, since in r²SCAN another valley, or a flat stretch of the band, lies within 0.05 eV of their edge, and the model leaves that out.", "Each band within 0.12 eV of an edge is calculated out to 0.4 Å⁻¹ from it, and interpolated smoothly between the calculated directions. The conductivity mass is from the carriers' mean squared speed in those bands, by Boltzmann's weights. Their kT is set to two fifths of the phonons' energy, so that a parabolic band's current would be carried at that energy.", "For the coupling and the range of masses, a band is taken as a parabola in each direction, which understates α and the polaron's mass where it flattens further out. Where it doesn't reach the phonons' energy, the parabola is fitted where it comes nearest to that, and is rough. In the coupling, a split-off band counts by its Boltzmann factor at 300 K, or is left out if it's over 0.04 eV away and flat in some direction. A polaron's mass is the conductivity mass times the factor that Feynman's whole solution gives for the ellipsoid that best fits its band.", "With so narrow a calculated gap, ε∞ and a light band's mass can be far off, and the polarons' values with them."]}, "run_times": {"this_property": ["r²SCAN DFPT Γ-point phonons, permittivity and Born charges with their ground state (12 atoms, 160 k-points, 270-point k-mesh for the density and further k-points of its own for the field's response): 7.8 min on 16 vCPUs (Intel Xeon).", "r²SCAN single point with band energies, 2 runs (12 atoms, 135 k-points): 16 s (bands at 105 k-points) and 20 s (bands at 197 k-points) on 16 vCPUs (Intel Xeon).", "r²SCAN single point with band energies, 3 runs (12 atoms, 135 k-points): from 30 s (bands at 1 k-point) to 38 s (bands at 20 k-points) on 4 vCPUs (Intel Xeon), summing to 1.7 min.", "r²SCAN single point with band energies, 4 runs (12 atoms, 135 k-points, bands at 10 k-points): 16 to 98 s each on 4 vCPUs (Intel Xeon), summing to 3.0 min.", "Together these used 2.6 vCPU-hours."]}}